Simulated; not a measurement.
{"formula": "ScPd6In", "space_group": "P4/mmm", "property": "optical response and colour of a metal", "method": {"name": "r²SCAN", "program": "dft", "known_error": "In our tests on 21 metals, its reflectance near 633 nm missed the measured one by 4 percentage points in the median, but by 19 to 28 in copper, TiN and AuAl₂, and in an earlier test by 38 in VN."}, "notes": ["The spectrum is that of independent particles, without local fields or spin–orbit coupling. The free electrons' damping isn't calculated, but taken as 0.1 eV. The transitions between bands are smeared by 0.1 eV, and their lifetimes, which would smooth peaks and dips, are left out.", "A reflectance is a flat surface's at normal incidence, and the colour is that of its mirror reflection in daylight. They and ε are means over polarisations. The film is free-standing and has that mean ε, and the sunlight is AM1.5G. The sphere is far smaller than the wavelength, and a value for a range is a mean over photon energy.", "The lowest plasmon is taken as the first energy at which ε₁ rises through zero with an ε₂ under 2, or under 5 if that zero is sharp. The strongest peak of energy loss can lie far higher. Over 8 eV ε₁ often grazes zero, so the plasmon can be many eV wide, and another zero could have counted. Its energy hasn't been tested against measurement."], "structure": {"cell": {"a": 3.975, "c": 8.021}, "sites": [["Sc", "1a", 0, 0, 0], ["Pd", "1c", 0.5, 0.5, 0], ["Pd", "1d", 0.5, 0.5, 0.5], ["Pd", "4i", 0, 0.5, 0.2474], ["In", "1b", 0, 0, 0.5]], "relaxed_in": "r²SCAN", "starting_structure": "a calculated one from the Alexandria database"}, "values": {"unscreened_plasma_energy_of_free_electrons_eV": 4.24, "least_unscreened_plasma_energy_over_polarisations_eV": 3.82, "polarisation_of_plasmon_and_onset": "across c", "lowest_plasmon_eV": 9.07, "interband_onset_eV": null, "reflectance_percent": {"450 nm": 62, "550 nm": 62, "633 nm": 56, "650 nm": 55}, "permittivity_at_633_nm": {"ε1": 8.1, "ε2": 28}, "interband_ε2": {"0.5 eV": 55, "0.75 eV": 36, "1 eV": 27, "1.25 eV": 27, "1.5 eV": 21, "2 eV": 29, "3 eV": 14, "5 eV": 6.4}, "colour_CIELAB": {"L*": 82, "a*": -4, "b*": -1, "C*": 4}, "sunlight_absorbed_by_an_opaque_piece_percent": 40, "daylight_through_a_10_nm_film_percent": 14, "width_of_hyperbolic_range_eV": 0.0, "absorption_of_a_small_sphere_in_water_um2_per_um3": {"400 to 700 nm": 12, "700 to 1350 nm": 5.2}, "mean_interband_ε2_from_800_to_2500_nm": 32}, "ground_state": {"method": "r²SCAN", "program": "dft", "energy_above_hull_meV_per_atom": 7, "magnetic_order": "none"}, "notes_on_the_results": {"notes": ["The free electrons' plasma energy is 4.24 eV (4.4 across c and 3.8 along c). The plasmon is given for light polarised across c, where the crystal conducts best. That polarisation's ε₁ first rises through zero at 1.32 eV, but with an ε₂ of 24 that is too damped to count as a plasmon. The lowest zero that is sharp, or has little loss, is the plasmon at 9.07 eV.", "Up to 8 eV, the mean ε₂ of the transitions between bands has a local peak of 32 at 2.2 eV. For light polarised across c, the ε₂ of the transitions between bands is already over 1 at 0.3 eV, the lowest energy that is looked at, so no onset is given. A clear window, in which it stays under 1 just above the plasmon, is looked for only where the plasmon lies under 5 eV.", "At 633 nm, depending on the polarisation, it reflects 55% across c and 57% along c, a contrast of 2 points.", "The absorption of a small sphere of it in water has no strong, clear peak between 0.5 and 5 eV, but rises to 84 μm² per μm³ by 5 eV. The sphere's plasmon needs ε₁ near −3.5 and a small ε₂.", "From 0.88 eV to 1.21 eV, ε₁ is negative for one polarisation and positive for another. But to count as hyperbolic it has to be larger in size than ε₂ in both, and no such range is 0.05 eV wide. Within that stretch it comes nearest at 0.97 eV, where ε is −6.4 + 28i across c and 6.8 + 29i along c."]}, "run_times": {"this_property": ["r²SCAN single point with independent-particle optics (8 atoms, 486 k-points, 141 bands, k·p interpolation between the k-points): 1.9 min on 4 vCPUs (AMD EPYC)."]}}